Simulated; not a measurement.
{"formula": "BaSi4O9", "space_group": "P321", "property": "point defect", "of": {"defect": "Cr on Si's site", "site": ["Si", "6g", 0.1477, 0.6649, 0.4125]}, "method": {"name": "r²SCAN supercell at one k-point, searched from several starting structures in PBEsol, relaxed in VASP, given its energies by single points in our DFT code, corrected for its size, and set against HSE06's band edges", "program": "VASP 6.6.1 for the supercells' structures, with our DFT code for their energies, our DFT code for the band edges and the permittivity, and pydefect 0.10.1 for the correction", "known_error": "Twenty-nine levels of Ti to Cu, nearly all in tetrahedral semiconductors, were 0.2 eV from measured ones on average, but both in gaps of over 3.5 eV were 0.8 too high; formation energies were 0.5 eV off for Schottky and Frenkel pairs, nearly all in halides, and a like calculation of neutral oxygen vacancies was 0.8 eV off. All those tests but the oxygen vacancies' had VASP's energies for the supercells, and not our DFT code's. The cells weren't relaxed again in our DFT code, which would usually change the energies only slightly. A capture's relaxation and emission peak are more sensitive to that."}, "notes": ["The remaining notes are on the crystal's structure and ground state.", "The measured crystal that matches it was made under high pressure, and may be only metastable at normal pressure.", "A real form can lie above another if it is made at high pressure or temperature. DFT can also misrank two forms, as r²SCAN puts rutile above anatase, and hcp Co above bcc.", "The gap in r²SCAN is typically 20 to 30% too narrow, by our tests."], "caution": "Some of these results are doubtful; see the notes after them.", "structure": {"cell": {"a": 11.266, "c": 4.487}, "sites": [["Ba", "3e", 0.3343, 0, 0], ["Si", "1a", 0, 0, 0], ["Si", "2d", "1/3", "2/3", 0.9032], ["Si", "3f", 0.8188, 0, 0.5], ["Si", "6g", 0.1477, 0.6649, 0.4125], ["O", "3f", 0.5289, 0, 0.5], ["O", "6g", 0.0713, 0.1491, 0.7657], ["O", "6g", 0.1114, 0.7863, 0.33], ["O", "6g", 0.186, 0.6018, 0.1308], ["O", "6g", 0.2586, 0.7406, 0.6759]], "relaxed_in": "r²SCAN", "starting_structure": "a measured one from the Crystallography Open Database"}, "values": {"host_band_gap_eV": 6.45, "stable_charges": [2, 1, 0, -1, -2], "transition_levels": [{"charges": "+2/+1", "above_valence_band_eV": 0.44, "below_conduction_band_eV": 6.01}, {"charges": "+1/0", "above_valence_band_eV": 1.89, "below_conduction_band_eV": 4.56}, {"charges": "0/-1", "above_valence_band_eV": 3.67, "below_conduction_band_eV": 2.79}, {"charges": "-1/-2", "above_valence_band_eV": 5.4, "below_conduction_band_eV": 1.05}], "formation_energy_with_fermi_level_at_valence_band_top_eV": {"+2": -1.47, "+1": -1.03, "0": 0.86, "-1": 4.53, "-2": 9.93}, "formation_energy_with_fermi_level_in_mid_gap_eV": 0.86, "growth_for_these_energies": {"favours_the_defect": "most", "chemical_potentials_from_elements_at_0_K_eV": {"Cr": -3.95, "Si": -6.21}, "in_equilibrium_with": ["the phases into which the crystal would decompose, in its place", "solid SiO₂ from the Materials Project", "solid BaSi₂O₅ from the Materials Project", "solid Cr₂O₃ from the Materials Project", "solid BaCrO₄ from the Materials Project"]}, "unpaired_electrons": {"+2": 0, "+1": 1, "0": 2, "-1": 3, "-2": 4}, "capture_of_a_carrier": {"charge_before": -1, "captures": "hole", "zero_phonon_line_eV": 3.67, "relaxation_energy_eV": 1.26, "mean_phonon_energy_meV": 83, "huang_rhys_factor": 15.2, "classical_barrier_to_nonradiative_capture_eV": 1.15, "emission_peak_if_radiative_eV": 2.41, "emission_width_at_300_K_eV": 0.79}}, "ground_state": {"method": "r²SCAN", "program": "our DFT code", "energy_above_hull_meV_per_atom": 30, "magnetic_order": "none"}, "notes_on_the_results": {"notes": ["Charges from +2 to −2 were calculated, in a supercell of 126 atoms whose images lie 11.3 Å apart. There, at one mean-value k-point, away from Γ, VASP relaxed 32 defect structures with PBEsol, and then, with r²SCAN, the best at each charge that the defect held. A relaxation stops, often at its first step in the second functional, once it is predicted to gain under 4 meV more in the first or 8 meV in the second, and that gain is counted. One that runs out of steps may have up to 50 meV left. The size correction (after Kumagai and Oba) uses a static permittivity of 8.3 to 9.2 by axis. Of the two sites on which it settled, it is on the one that is lowest at a charge of +2, by 0.19 eV in PBEsol. Its other charges were started only there, and on another site its levels may differ. Of the four sites that Si has, only three were calculated.", "Aligned by the mean electrostatic potential, HSE06's valence-band top lies 0.86 eV below r²SCAN's, and its conduction-band bottom 0.31 eV above r²SCAN's, whose gap is 5.29 eV with the supercell's settings. Unless it is said below, a deep level stays put while those edges move, so its depth changes by that edge's shift.", "The formation energies and levels are from single points in our DFT code with r²SCAN, at the same k-point, on the structures that VASP relaxed: the perfect cell's and the defect's at charges of +2, +1, 0, −1 and −2. The elements' energies are our DFT code's too, as the chemical potentials are. The structures, the spins, the orbitals that decide which states count and the relaxation that follows a capture are VASP's. So are r²SCAN's own gap and band edges above, and the energy by which the perfect crystal traps a carrier, which therefore compares only roughly with the energies here.", "At a charge of +2, it has 4 O at 1.63 to 1.68 Å, where Si had 4 O at 1.61 to 1.65 Å. At a charge of +1, with one unpaired electron and 80% of the atoms' spin on one Cr, it has 4 O at 1.70 to 1.79 Å, where Si had 4 O at 1.61 to 1.65 Å. At a charge of 0, with two unpaired electrons and 95% of the atoms' spin on one Cr, it has 4 O at 1.77 to 1.85 Å, where Si had 4 O at 1.61 to 1.65 Å, and lies 0.3 Å off the site. At a charge of −1, with three unpaired electrons and 96% of the atoms' spin on one Cr, it has 5 O at 1.86 to 2.19 Å, where Si had 4 O at 1.61 to 1.65 Å, and lies 0.3 Å off the site. At a charge of −2, with four unpaired electrons and 97% of the atoms' spin on one Cr, it has 4 O at 1.96 to 2.03 Å, where Si had 4 O at 1.61 to 1.65 Å, and 2 O atoms have moved 0.7 to 0.8 Å away from the defect's site.", "These energies put the crystal 30 meV per atom above its competing phases of other formulas, which is within the functional's error, so it is taken as level with them, which narrows the chemical potentials' range or fixes them.", "At a charge of −1 the defect can capture a hole from the valence-band top, which frees 3.67 eV. The atoms then move, by 2.5 amu^½ Å in mass-weighted distance, and give 1.26 eV to phonons, so the emission peaks at 2.41 eV. Of that relaxation, 0.38 eV is the correction for the cell's size, mostly for the ions' polarisation beyond it. The motion and its forces are only those within the cell. By the forces that set off that motion, the phonons' mean energy is 83 meV, and so the Huang–Rhys factor is 15. That makes the band 0.76 eV wide at half its height in the cold, and 0.79 eV at 300 K. The two states' parabolas cross 1.2 eV up, which is the classical barrier to capture without light. Any error in HSE06's gap passes into these energies. Stiff modes rule the phonons' mean energy, so the Huang–Rhys factor is a lower bound. This isn't the light of a transition within Cr's own d or f shells, which wasn't calculated. The hole is taken from its band's edge, though by this method it first traps itself in this crystal, by 0.83 eV, which would lower the zero-phonon line by as much. In our tests in GaN, this method's emission peaks were 0.15 to 0.9 eV too low.", "At a charge of 0 at least one starting structure didn't settle, or rearranged the whole cell, and is left out. It didn't settle on every site, so a lower one may have been missed. Where Cr has a partly filled d or f shell, its levels are less sure, since r²SCAN misplaces such a shell.", "O₂ is taken as no richer than at 1000 K and 1 bar, and all else is at 0 K. With the Fermi level less than 1.03 eV above the valence-band top, or less than 1.92 eV below the conduction-band bottom, its energy is below zero, so it would form until it had pushed the Fermi level back.", "The level (+2/+1) lies inside r²SCAN's own valence band, and would leave the gap if it moved with that edge to HSE06's. By this method, the last hole at a charge of +2 is bound hardly more deeply, if at all, than one that traps itself in the perfect crystal, which gains 0.83 eV with its self-interaction avoided. So it may belong or pass to the host, and that charge may not be stable. Only the nearest neighbours are listed, so longer bonds may be left out. HSE06 often makes so wide a gap too narrow, by a few tenths of an eV or, in the widest, by over 2 eV, so levels may lie further from one edge or both than is given, and one just inside the true gap may be missed. The edges' error also passes into the formation energies of charged states, and of those with a shallow or localised carrier.", "The remaining notes are on the crystal's structure and ground state.", "The crystal's relaxation began in space group P3 with 42 atoms in the primitive cell, and ended within 0.03 Å of the higher symmetry of space group P321.", "Another structure of this formula, one from the Materials Project in space group P-6c2, lies 21 meV per atom below the crystal."]}, "run_times": {"this_property": ["Our DFT code, r²SCAN single point, 7 runs: from 67 s (42 atoms, 20 k-points) to 5.5 min (126 atoms, 1 k-point, spin-polarised, charged cell) on 4 vCPUs, summing to 18 min.", "Our DFT code, HSE06 single point with band energies (42 atoms, 20 k-points, bands at 1 k-point): 3.0 min on 16 vCPUs (AMD EPYC).", "Our DFT code, r²SCAN single point with band energies (42 atoms, 45 k-points, bands at 4 k-points): 14 s on 16 vCPUs (AMD EPYC).", "Our DFT code, r²SCAN DFPT Γ-point phonons, permittivity and Born charges with their ground state (42 atoms, 20 k-points, further k-points of its own for the field's response): 2.5 min on 16 vCPUs (AMD EPYC).", "pydefect, finite-size charge corrections, 27 runs: 2 to 3 s each on 4 vCPUs, summing to 72 s.", "Its runs, timed or not, include those on the perfect crystal, and any on an element, but not those behind its hull of competing phases."]}}